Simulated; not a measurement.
{"formula": "Ti6Co5Pd", "space_group": "Immm", "property": "Bader charges", "method": {"name": "r²SCAN, with Bader's analysis of the density", "program": "our DFT code", "known_error": "In our tests on over 100 crystals, our DFT code's and VASP's mean charges of an element differed by 0.01 e in the median, and by about 0.3 e at most, in perchlorates, where our DFT code's match a calculation with all the electrons."}, "notes": ["Sites are numbered by element in the order of the structure's list, and are given only where an element's atoms differ by 0.05 e or more.", "A Bader charge is not an oxidation state: in a salt it's usually smaller, and in an alloy it also counts how the atoms share the space.", "Our own script averages the atoms' charges, and gives any maximum of the density on a bond between two like atoms of a non-metal or metalloid to those atoms.", "Electrons between the atoms, as in an electride, count as an atom's unless the density has a maximum there.", "The remaining notes are on the crystal's structure and ground state.", "r²SCAN puts the magnetic metals Cr, Fe and Co too low in energy beside many of their compounds, so one that has been made can seem unstable, most of all where that element is among its competing phases.", "r²SCAN can give a metal moments that are too large, or that the real one lacks, and can choose the wrong order."], "values": {"mean_charges_e": {"Ti": 1.33, "Co": -1.26, "Pd": -1.67}, "charges_of_unlike_sites_e": {"Co1": -1.22, "Co2": -1.34, "Co3": -1.19}, "mean_basin_volumes_Å3": {"Ti": 10.0, "Co": 16.9, "Pd": 20.8}}, "structure": {"cell": {"a": 4.272, "b": 6.058, "c": 12.796}, "sites": [["Ti", "4g", 0, 0.2379, 0], ["Ti", "8l", 0, 0.2557, 0.329], ["Co", "2b", 0, 0.5, 0.5], ["Co", "4i", 0, 0, 0.1661], ["Co", "4j", 0.5, 0, 0.3351], ["Pd", "2c", 0.5, 0.5, 0]], "relaxed_in": "r²SCAN", "starting_structure": "a calculated one from the Alexandria database"}, "ground_state": {"method": "r²SCAN", "program": "our DFT code", "energy_above_hull_meV_per_atom": 37, "magnetic_order": "ferromagnetic"}, "run_times": {"this_property": ["Our DFT code, r²SCAN single point with Bader charges (12 atoms, 576 k-points, spin-polarised): 46 s on 16 vCPUs (AMD EPYC)."]}}